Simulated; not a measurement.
{"series": "The Ir–Si system: Hall coefficients", "what_changes": "the structure, and the share of Si where the formulas differ", "about": "These values are gathered from the members' own records, and the series may have further members that aren't given here. A pair of members is compared in the methods that have both. The methods disagree on it if two put it in opposite orders, each by more than any stated margin, and it's otherwise too close to tell if one is within that margin. Signs are counted likewise. A percentage is null where the mean size is within the margin. Agreement between methods doesn't show that they're right.", "quantities": [{"quantity": "the mean weak-field Hall coefficient at 295 K, for equal mean free paths, in 1e-10 m³/C", "methods_and_checks": ["Plane-wave PAW DFT, on perfect crystals at zero pressure, some of which may really be disordered, or stable only at another pressure or temperature. The main method is r²SCAN. Every method takes the main one's 0 K lattice. The transport is semiclassical, and the scattering isn't calculated: all states are assumed to have equal paths. The mean is a third of the Hall tensor's trace, and is negative for electrons. Our Hall coefficients missed their lab check, which was fixed beforehand for equal paths. In 15 nonmagnetic compounds at room temperature, two of them silicides and none an aluminide, the main method's differed from the measured ones by a median 59%, with one sign wrong, and 5 of 14 elements' signs were wrong too. For equal times the compounds' differed by 57%, with no sign wrong. With the phonons' own scattering they differed by 39%, with no sign wrong, in the 14 that gave a value. Most of the measurements are of films or were read off figures, and three doubtful ones were left out. Other studies of three of our worst misses, which we looked for only afterwards, differ from those used by up to tenfold and lie nearer to ours, so these figures may overstate our errors up to twofold."], "members": [{"member": "Ir3Si (I4/mcm)", "note": "In HSE06 the program warned of a possible lower state, with a gap or unpaired spins, though true metals can get that warning too. None was searched for. The mean Hall coefficient's sign depends on the scattering: r²SCAN's for equal paths is the opposite of that for equal times and the phonons' own scattering in r²SCAN, and so may be wrong. In r²SCAN its bands' parts of the mean Hall coefficient for equal paths nearly cancel, so unequal scattering could change even its sign. In PBEsol and r²SCAN with spin–orbit coupling the Hall tensor's terms change sharply with energy, which our row of energies may not resolve, so at 295 K it may be 10% off or more.", "r²SCAN": 1.61, "PBEsol": 1.16, "LAK": 2.29, "HSE06": 1.6, "r²SCAN with spin–orbit coupling": 2.16}, {"member": "Ir2Si (Pnma)", "note": "In HSE06 the program warned of a possible lower state, with a gap or unpaired spins, though true metals can get that warning too. None was searched for. For a field along at least one axis, the Hall coefficient's sign depends on the scattering. In r²SCAN its bands' parts of the mean Hall coefficient for equal paths nearly cancel, so unequal scattering could change even its sign.", "r²SCAN": 0.278, "PBEsol": 0.15, "LAK": 0.242, "HSE06": 0.124, "r²SCAN with spin–orbit coupling": 0.776}, {"member": "IrSi (Pnma)", "note": "Its lattice has imaginary harmonic phonons at 295 K in r²SCAN, of up to 4.2i meV. Whether the real crystal keeps this structure wasn't calculated. In r²SCAN its ρλ differs 8.2-fold between directions, so a polycrystal's Hall coefficient can lie far from this mean.", "r²SCAN": 5.48, "PBEsol": 5.7, "LAK": 4.38, "HSE06": 5.32, "r²SCAN with spin–orbit coupling": 5.31}, {"member": "Ir4Si5 (P2_1/m)", "note": "In HSE06 the program warned of a possible lower state, with a gap or unpaired spins, though true metals can get that warning too. None was searched for. In r²SCAN its ρλ differs 4.8-fold between directions, so a polycrystal's Hall coefficient can lie far from this mean.", "r²SCAN": -4.13, "PBEsol": -3.46, "LAK": -4.46, "HSE06": -5.7, "r²SCAN with spin–orbit coupling": -4.49}], "agreement": {"margin": 0.05, "all methods": {"on_each_member's_sign": {"agree": 4, "disagree": 0}, "on_each_pair's_order": {"agree": 6, "disagree": 0}}, "PBEsol against r²SCAN": {"on_each_member's_sign": {"agree": 4, "disagree": 0}, "on_each_pair's_order": {"agree": 6, "disagree": 0}, "mean_difference": 0.078, "mean_absolute_difference_as_percent_of_the_mean_size": 12.8, "mean_absolute_difference_in_changes_between_members_as_percent_of_their_mean_size": 12.3}, "LAK against r²SCAN": {"on_each_member's_sign": {"agree": 4, "disagree": 0}, "on_each_pair's_order": {"agree": 6, "disagree": 0}, "mean_difference": -0.197, "mean_absolute_difference_as_percent_of_the_mean_size": 18.7, "mean_absolute_difference_in_changes_between_members_as_percent_of_their_mean_size": 18.7}, "HSE06 against r²SCAN": {"on_each_member's_sign": {"agree": 4, "disagree": 0}, "on_each_pair's_order": {"agree": 6, "disagree": 0}, "mean_difference": -0.474, "mean_absolute_difference_as_percent_of_the_mean_size": 16.5, "mean_absolute_difference_in_changes_between_members_as_percent_of_their_mean_size": 15.5}, "r²SCAN with spin–orbit coupling against r²SCAN": {"on_each_member's_sign": {"agree": 4, "disagree": 0}, "on_each_pair's_order": {"agree": 6, "disagree": 0}, "mean_difference": 0.129, "mean_absolute_difference_as_percent_of_the_mean_size": 13.7, "mean_absolute_difference_in_changes_between_members_as_percent_of_their_mean_size": 11.3}}}, {"quantity": "the mean weak-field Hall coefficient at 295 K, for equal relaxation times, in 1e-10 m³/C", "methods_and_checks": ["Plane-wave PAW DFT, on perfect crystals at zero pressure, some of which may really be disordered, or stable only at another pressure or temperature. The main method is r²SCAN. Every method takes the main one's 0 K lattice. The transport is semiclassical, and the scattering isn't calculated: all states are assumed to have equal times. The mean is a third of the Hall tensor's trace, and is negative for electrons. Our Hall coefficients missed their lab check, which was fixed beforehand for equal paths. In 15 nonmagnetic compounds at room temperature, two of them silicides and none an aluminide, the main method's differed from the measured ones by a median 59%, with one sign wrong, and 5 of 14 elements' signs were wrong too. For equal times the compounds' differed by 57%, with no sign wrong. With the phonons' own scattering they differed by 39%, with no sign wrong, in the 14 that gave a value. Most of the measurements are of films or were read off figures, and three doubtful ones were left out. Other studies of three of our worst misses, which we looked for only afterwards, differ from those used by up to tenfold and lie nearer to ours, so these figures may overstate our errors up to twofold."], "members": [{"member": "Ir3Si (I4/mcm)", "note": "In HSE06 the program warned of a possible lower state, with a gap or unpaired spins, though true metals can get that warning too. None was searched for. The mean Hall coefficient's sign depends on the scattering: r²SCAN's for equal paths is the opposite of that for equal times and the phonons' own scattering in r²SCAN, and so may be wrong. In r²SCAN its bands' parts of the mean Hall coefficient for equal paths nearly cancel, so unequal scattering could change even its sign. In PBEsol and r²SCAN with spin–orbit coupling the Hall tensor's terms change sharply with energy, which our row of energies may not resolve, so at 295 K it may be 10% off or more.", "r²SCAN": -0.248, "PBEsol": -1.12, "LAK": 0.148, "HSE06": 0.016, "r²SCAN with spin–orbit coupling": -0.372}, {"member": "Ir2Si (Pnma)", "note": "In HSE06 the program warned of a possible lower state, with a gap or unpaired spins, though true metals can get that warning too. None was searched for. For a field along at least one axis, the Hall coefficient's sign depends on the scattering. In r²SCAN its bands' parts of the mean Hall coefficient for equal paths nearly cancel, so unequal scattering could change even its sign.", "r²SCAN": 2.48, "PBEsol": 2.53, "LAK": 2.35, "HSE06": 2.05, "r²SCAN with spin–orbit coupling": 2.23}, {"member": "IrSi (Pnma)", "note": "Its lattice has imaginary harmonic phonons at 295 K in r²SCAN, of up to 4.2i meV. Whether the real crystal keeps this structure wasn't calculated. In r²SCAN its ρλ differs 8.2-fold between directions, so a polycrystal's Hall coefficient can lie far from this mean.", "r²SCAN": 4.28, "PBEsol": 4.24, "LAK": 4.26, "HSE06": 4.62, "r²SCAN with spin–orbit coupling": 4.97}, {"member": "Ir4Si5 (P2_1/m)", "note": "In HSE06 the program warned of a possible lower state, with a gap or unpaired spins, though true metals can get that warning too. None was searched for. In r²SCAN its ρλ differs 4.8-fold between directions, so a polycrystal's Hall coefficient can lie far from this mean.", "r²SCAN": -5.64, "PBEsol": -5.69, "LAK": -5.55, "HSE06": -5.28, "r²SCAN with spin–orbit coupling": -6.2}], "agreement": {"margin": 0.05, "all methods": {"on_each_member's_sign": {"agree": 3, "disagree": 1}, "on_each_pair's_order": {"agree": 6, "disagree": 0}}, "PBEsol against r²SCAN": {"on_each_member's_sign": {"agree": 4, "disagree": 0}, "on_each_pair's_order": {"agree": 6, "disagree": 0}, "mean_difference": -0.228, "mean_absolute_difference_as_percent_of_the_mean_size": 8.0, "mean_absolute_difference_in_changes_between_members_as_percent_of_their_mean_size": 8.5}, "LAK against r²SCAN": {"on_each_member's_sign": {"agree": 3, "disagree": 1}, "on_each_pair's_order": {"agree": 6, "disagree": 0}, "mean_difference": 0.084, "mean_absolute_difference_as_percent_of_the_mean_size": 5.0, "mean_absolute_difference_in_changes_between_members_as_percent_of_their_mean_size": 5.2}, "HSE06 against r²SCAN": {"on_each_member's_sign": {"agree": 3, "disagree": 0, "too_close_to_tell": 1}, "on_each_pair's_order": {"agree": 6, "disagree": 0}, "mean_difference": 0.133, "mean_absolute_difference_as_percent_of_the_mean_size": 11.0, "mean_absolute_difference_in_changes_between_members_as_percent_of_their_mean_size": 7.5}, "r²SCAN with spin–orbit coupling against r²SCAN": {"on_each_member's_sign": {"agree": 4, "disagree": 0}, "on_each_pair's_order": {"agree": 6, "disagree": 0}, "mean_difference": -0.061, "mean_absolute_difference_as_percent_of_the_mean_size": 12.8, "mean_absolute_difference_in_changes_between_members_as_percent_of_their_mean_size": 11.9}}}, {"quantity": "the transverse magnetoresistance at 295 K, in 10 T and for a path of 10 nm, in %", "methods_and_checks": ["Plane-wave PAW DFT, on perfect crystals at zero pressure, some of which may really be disordered, or stable only at another pressure or temperature. The main method is r²SCAN. Every method takes the main one's 0 K lattice. The transport is semiclassical, and the scattering isn't calculated: all states are assumed to have equal paths. It's a mean over three axes at right angles, and has no lab check."], "members": [{"member": "Ir3Si (I4/mcm)", "note": "In HSE06 the program warned of a possible lower state, with a gap or unpaired spins, though true metals can get that warning too. None was searched for.", "r²SCAN": 1.9, "PBEsol": 2.1, "LAK": 1.8, "HSE06": 1.3, "r²SCAN with spin–orbit coupling": 1.8}, {"member": "Ir2Si (Pnma)", "note": "In HSE06 the program warned of a possible lower state, with a gap or unpaired spins, though true metals can get that warning too. None was searched for.", "r²SCAN": 1.6, "PBEsol": 1.7, "LAK": 1.5, "HSE06": 1.4, "r²SCAN with spin–orbit coupling": 2.0}, {"member": "IrSi (Pnma)", "note": "Its lattice has imaginary harmonic phonons at 295 K in r²SCAN, of up to 4.2i meV. Whether the real crystal keeps this structure wasn't calculated. In r²SCAN the program warned that the magnetoresistance hadn't converged for some directions of the field.", "r²SCAN": 0.97, "PBEsol": 1.2, "LAK": 0.79, "HSE06": 0.82, "r²SCAN with spin–orbit coupling": 0.98}, {"member": "Ir4Si5 (P2_1/m)", "note": "In HSE06 the program warned of a possible lower state, with a gap or unpaired spins, though true metals can get that warning too. None was searched for.", "r²SCAN": 1.2, "PBEsol": 1.2, "LAK": 1.1, "HSE06": 1.1, "r²SCAN with spin–orbit coupling": 0.86}], "agreement": {"margin": 0.01, "all methods": {"on_each_member's_sign": {"agree": 4, "disagree": 0}, "on_each_pair's_order": {"agree": 4, "disagree": 2}}, "PBEsol against r²SCAN": {"on_each_member's_sign": {"agree": 4, "disagree": 0}, "on_each_pair's_order": {"agree": 5, "disagree": 0, "too_close_to_tell": 1}, "mean_difference": 0.133, "mean_absolute_difference_as_percent_of_the_mean_size": 9.3, "mean_absolute_difference_in_changes_between_members_as_percent_of_their_mean_size": 24.8}, "LAK against r²SCAN": {"on_each_member's_sign": {"agree": 4, "disagree": 0}, "on_each_pair's_order": {"agree": 6, "disagree": 0}, "mean_difference": -0.12, "mean_absolute_difference_as_percent_of_the_mean_size": 8.5, "mean_absolute_difference_in_changes_between_members_as_percent_of_their_mean_size": 7.5}, "HSE06 against r²SCAN": {"on_each_member's_sign": {"agree": 4, "disagree": 0}, "on_each_pair's_order": {"agree": 5, "disagree": 1}, "mean_difference": -0.262, "mean_absolute_difference_as_percent_of_the_mean_size": 18.5, "mean_absolute_difference_in_changes_between_members_as_percent_of_their_mean_size": 48.6}, "r²SCAN with spin–orbit coupling against r²SCAN": {"on_each_member's_sign": {"agree": 4, "disagree": 0}, "on_each_pair's_order": {"agree": 4, "disagree": 2}, "mean_difference": -0.0075, "mean_absolute_difference_as_percent_of_the_mean_size": 15.0, "mean_absolute_difference_in_changes_between_members_as_percent_of_their_mean_size": 73.0}}}]}